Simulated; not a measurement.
{"molecule": "S(O)H2", "what": "The cross section and rate for the ionisation of dihydridooxosulfur by electrons, with its polarisability, in the gas", "formula": "H2OS", "about": "Each species is calculated as one molecule in vacuum, in its lowest form found. Molecules are chosen to fill series, and some have never been made.", "series": ["The ions of M(O)H2, in the gas", "The ions of S(O)X2, in the gas", "The ions of SOₙH2, in the gas", "The ions of S(O)Hₙ, in the gas"], "method": {"structure": "The lowest form found of the neutral, a singlet, from starts that the learned potential OrbMol-v2 proposed. It was relaxed in ωB97X-D3(BJ), in PySCF.", "cross_section": "The binary-encounter-Bethe (BEB) model of Kim and Rudd (Phys. Rev. A 50, 3954), a formula with no fitted constant, on the binding and kinetic energies of Hartree–Fock orbitals from PySCF 2.15.1. Those are in def2-TZVP. The level with the largest share (96%) of the orbital that ωB97X-D3(BJ)'s ion lacks is moved to ωB97M-V's vertical ionisation energy, as is any that lies above that, and the others keep Hartree–Fock's energies, which are often too deep. The rates depend strongly on those levels, so they're rougher than the peak. It's the total over all the ions that a collision gives, but leaves out excitation followed by autoionisation. Orbitals of like energies are listed together. Atoms beyond Ne have that basis uncontracted, and SBKJC core potentials, after Huo and Kim (Chem. Phys. Lett. 319, 576). Ionisation from those cores is left out.", "on_G₀W₀'s_levels": "The same sum, on ωB97X-D3(BJ)'s orbitals in that basis, with their binding energies from PySCF's G₀W₀ (density-fitted, by analytic continuation), and with no level moved. Each estimates a band of the photoelectron spectrum, without spin–orbit coupling, though beyond about 20 eV a real band often breaks up into satellites. Levels that DFT puts deeper than 40 eV only keep DFT's energies, and are marked so. A level's make-up is Löwdin's, in the free atoms' orbitals.", "dipole_and_polarisability": "ωB97M-V without its VV10 term, in PySCF, with all electrons in x2c-TZVPPall and diffuse functions. The polarisability is the electronic part alone, from the dipole in small static fields."}, "checks_against_measurements": ["On 13 measured peak cross sections of main-group molecules (etchants, CO2 and halides of Si, Ga, Ge and Sn), BEB on Hartree–Fock's levels is off by a mean of 1.54 Å² (20.6%), and it misses the limits that were set beforehand (20% in values, 50% in their differences, and 85% of those with the right sign). Its mean signed error is -9.8%, and its largest is 3.71 Å². Its differences between related molecules are 38% off, and 10 of the 11 that are clearly not zero have the right sign. On those 13, BEB on G₀W₀'s levels is off by 22.7%, and misses the limits too. On 7 more (alcohols, oxides of nitrogen and C2H2), which are too few to judge, the two are off by 12.5% and 20.6%, or 16.1% and 19.5% with a rough value for SiMe4.", "The rates, and the cross sections away from the peak, aren't checked.", "On 240 measured photoelectron bands up to 20 eV, of 50 small closed-shell molecules with no metal (matched in order), G₀W₀ is off by a mean of 0.24 eV (1.6%) and at most 1.0 eV, which passes the limit of 3% that was set beforehand. On 58 measured first bands of closed shells, many with heavy atoms, G₀W₀ is off by a mean of 0.15 eV (1.3%) and at most 0.5 eV, which passes the limit of 3% that was set beforehand. Radicals' aren't checked.", "On 16 measured polarisabilities (of hydrides, halides, three metallocenes and OsO4), ωB97M-V is off by a mean of 0.31 Å³ (3.6%), which passes the limit of 6% that was set beforehand, as do its trends. It had no case like this one, so this counts as unchecked."], "vertical_ionisation_energy_eV": {"ωB97M-V": 10.15, "PBE0-D3(BJ)": 10.1, "r²SCAN-D4": 10.06, "B2GP-PLYP-D3(BJ)": 10.25, "CCSD(T)": 10.26}, "Hartree–Fock_orbitals_[binding_eV,kinetic_eV,electrons]": [[11.0, 45.2, 2, "moved to the ionisation energy"], [12.3, 51.6, 2], [15.4, 44.9, 2], [17.1, 41.8, 2], [17.9, 24.1, 2], [26.2, 28.0, 2], [37.0, 58.7, 2], [558.5, 794.5, 2]], "BEB_cross_section_Å²": {"12 eV": 0.193, "15 eV": 0.664, "20 eV": 1.67, "30 eV": 3.36, "50 eV": 4.89, "70 eV": 5.31, "100 eV": 5.28, "200 eV": 4.31, "500 eV": 2.58, "1000 eV": 1.57}, "its_peak": {"eV": 81, "Å²": 5.35}, "BEB_rate_coefficient_for_Maxwellian_electrons_m³_per_s": {"kT = 2 eV": {"value": 1.1e-16, "with_the_methods'_highest_and_lowest_ionisation_energies": [1e-16, 1.1e-16]}, "kT = 3 eV": {"value": 9.2e-16, "with_the_methods'_highest_and_lowest_ionisation_energies": [8.8e-16, 9.4e-16]}, "kT = 5 eV": {"value": 6.2e-15, "with_the_methods'_highest_and_lowest_ionisation_energies": [6e-15, 6.3e-15]}, "kT = 10 eV": {"value": 3.4e-14, "with_the_methods'_highest_and_lowest_ionisation_energies": [3.3e-14, 3.4e-14]}}, "on_G₀W₀'s_levels": {"G₀W₀_levels_[binding_eV,kinetic_eV,electrons,make-up]": [[10.2, 49.9, 2, "63% O 2p"], [11.4, 53.4, 2, "76% O 2p, 20% H 1s"], [14.3, 45.5, 2, "52% O 2p, 36% S 3p"], [15.9, 40.3, 2, "39% O 2p, 37% S 3p"], [16.9, 22.8, 2, "53% S 3p, 32% H 1s"], [23.4, 30.9, 2, "37% S 3s, 24% H 1s"], [31.8, 55.7, 2, "55% O 2s, 24% S 3s"], [522.1, 793.9, 2, "100% O 1s", "DFT's"]], "BEB_cross_section_Å²": {"12 eV": 0.21, "15 eV": 0.737, "20 eV": 1.91, "30 eV": 3.75, "50 eV": 5.38, "70 eV": 5.8, "100 eV": 5.73, "200 eV": 4.65, "500 eV": 2.77, "1000 eV": 1.69}, "its_peak": {"eV": 79, "Å²": 5.83}, "BEB_rate_coefficient_for_Maxwellian_electrons_m³_per_s": {"kT = 2 eV": 1.2e-16, "kT = 3 eV": 1e-15, "kT = 5 eV": 6.9e-15, "kT = 10 eV": 3.8e-14}, "agreement": "Its first level, at 10.25 eV, is 1% above ωB97M-V's vertical ionisation energy. Its peak is 9% above that on Hartree–Fock's levels, and its rate at kT = 3 eV is 11% above theirs."}, "in_ωB97M-V": {"dipole_moment_D": 3.34, "mean_polarisability_Å³": 4.09}, "atoms_in_ωB97X-D3(BJ)_Å": "S 0.000 0.000 0.000; O 1.411 0.325 -0.301; H -0.667 -0.193 -1.185; H -0.698 1.175 0.142", "run_times": ["ωB97X-D3(BJ) relaxations of a neutral species, with its vibrations, and its single points in four functionals and with spin–orbit coupling, and its ions at that structure, its Hartree–Fock orbitals and its dipole in small fields, in PySCF (4 atoms): 56 s on 4 vCPUs (AMD EPYC).", "ωB97X-D3(BJ) single points of a neutral and its cation, with the neutral's Hartree–Fock orbitals and G0W0 levels, in PySCF (4 atoms): 12 s on 4 vCPUs (AMD EPYC)."]}